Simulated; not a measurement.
{"series": "CH3OH* → CH3O* + H* on Ru(10-15)", "what_changes": "the layer that covers the face", "about": "These values are gathered from the members' own records, and the series may have further members that aren't given here. A pair of members is compared in the methods that have both. The methods disagree on it if two put it in opposite orders, each by more than any stated margin, and it's otherwise too close to tell if one is within that margin. Signs are counted likewise. A percentage is null where the mean size is within the margin. Agreement between methods doesn't show that they're right.", "quantities": [{"quantity": "the top above the free molecule, in eV", "methods_and_checks": ["Plane-wave PAW DFT. rev-vdW-DF2 made the structures and vibrations, from starts that learned potentials proposed, and r²SCAN+rVV10, optB88-vdW and RPBE are single points on those structures. optB88-vdW is close kin to rev-vdW-DF2, so their agreement shows little. RPBE has no dispersion, so it binds large fragments too weakly, to the slab and to each other. A star marks what is adsorbed. Energies are electronic, with no zero-point energy unless they say so. PET-MAD ran with D3 dispersion. A covered cell keeps its whole layer, and no barrier to getting through that is counted. Against 15 barriers of small molecules on Ru, Rh, Ir and NiAl, derived from measurements (three are those of functionals that match molecular beams, one of them RPBE), the mean absolute error was 0.41 eV (46% of the mean size) in rev-vdW-DF2, 0.50 (55%) in r²SCAN+rVV10, 0.35 (39%) in optB88-vdW and 0.16 (18%) in RPBE. On average rev-vdW-DF2 put the 7 from the gas 0.56 eV (77%) too low, the 5 splittings on the surface 0.29 eV (31%) too low and the 3 recombinations 0.28 eV (22%) too high. In rev-vdW-DF2, 29 differences between them of over 0.2 eV (0.87 on average) were 58% off, and 86% had the right sign. So rev-vdW-DF2 missed our pass mark (0.2 eV and 25%, with differences under 50% off and 85% right in sign). RPBE met it. Trends between faces are barely tested. No measured case had a halogen, a precursor or a large ligand, or was on Mo or a silicide. That check is of clean faces. Among spectators only two values were checked, water's binding among O on Ru and CO's barrier to burning among O on Rh (with 0.44 of a layer, against the measured 0.5), and the mean absolute error was 0.18 eV (20% of the mean size) in rev-vdW-DF2, 0.33 (37%) in r²SCAN+rVV10, 0.18 (21%) in optB88-vdW and 0.27 (30%) in RPBE. These are too few for a pass."], "members": [{"member": "none", "rev-vdW-DF2": -0.62, "r²SCAN+rVV10": -0.74, "optB88-vdW": -0.58, "RPBE": 0.17}, {"member": "cymene*, 1 in the cell, or 0.6 a nm² (cymene is p-cymene, C10H14)", "note": "Its own record lists doubts.", "rev-vdW-DF2": -0.4, "r²SCAN+rVV10": -0.48, "optB88-vdW": -0.48, "RPBE": 0.47}, {"member": "chd*, 2 in the cell, or 1.2 a nm² (chd is 1,3-cyclohexadiene, C6H8)", "note": "Its own record lists doubts.", "rev-vdW-DF2": -0.26, "r²SCAN+rVV10": -0.36, "optB88-vdW": -0.26, "RPBE": 0.39}, {"member": "dmbd*, 2 in the cell, or 1.2 a nm² (dmbd is 2,3-dimethylbutadiene, C6H10)", "note": "Its own record lists doubts.", "rev-vdW-DF2": -0.53, "r²SCAN+rVV10": -0.62, "optB88-vdW": -0.52, "RPBE": 0.32}, {"member": "dmpd*, 2 in the cell, or 1.2 a nm² (dmpd is 2,4-dimethylpentadienyl, C7H11)", "note": "Its own record lists doubts.", "rev-vdW-DF2": -0.52, "r²SCAN+rVV10": -0.64, "optB88-vdW": -0.51, "RPBE": 0.3}, {"member": "(Cp)*, 3 in the cell, or 1.8 a nm² (Cp is cyclopentadienyl, C5H5)", "note": "Its own record lists doubts.", "rev-vdW-DF2": -0.25, "optB88-vdW": -0.27, "RPBE": 0.41}, {"member": "(EtCp)*, 3 in the cell, or 1.8 a nm² (EtCp is ethylcyclopentadienyl, C7H9)", "note": "Its own record lists doubts.", "rev-vdW-DF2": -0.28, "r²SCAN+rVV10": -0.41, "optB88-vdW": -0.28, "RPBE": 0.46}, {"member": "PhEt*, 3 in the cell, or 1.8 a nm² (PhEt is ethylbenzene, C8H10)", "note": "Its own record lists doubts.", "rev-vdW-DF2": -0.31, "r²SCAN+rVV10": -0.41, "optB88-vdW": -0.32, "RPBE": 0.37}, {"member": "acac*, 3 in the cell, or 1.8 a nm² (acac is acetylacetonate, C5H7O2)", "note": "Its own record lists doubts.", "rev-vdW-DF2": -0.25, "r²SCAN+rVV10": -0.34, "optB88-vdW": -0.27, "RPBE": 0.39}, {"member": "tmm*, 3 in the cell, or 2.2 a nm² (tmm is trimethylenemethane, C4H6)", "note": "Its own record lists doubts. ", "r²SCAN+rVV10": -0.38, "optB88-vdW": -0.38, "RPBE": 0.22}, {"member": "Me-amd*, 4 in the cell, or 2.4 a nm² (Me-amd is N,N'-dimethylacetamidinate, C4H9N2)", "note": "Its own record lists doubts.", "rev-vdW-DF2": -0.09, "r²SCAN+rVV10": -0.18, "optB88-vdW": -0.12, "RPBE": 0.98}, {"member": "C2H5*, 8 in the cell, or 5.9 a nm²", "note": "Its own record lists doubts. ", "rev-vdW-DF2": 0.12, "r²SCAN+rVV10": -0.03, "optB88-vdW": 0.09, "RPBE": 1.52}, {"member": "CO*, 12 in the cell, or 8.9 a nm²", "note": "Its own record lists doubts. ", "rev-vdW-DF2": -0.34, "r²SCAN+rVV10": -0.49, "RPBE": 0.88}, {"member": "O*, 12 in the cell, or 8.9 a nm²", "note": "Its own record lists doubts. ", "rev-vdW-DF2": 0.29, "optB88-vdW": 0.25, "RPBE": 1.06}]}]}